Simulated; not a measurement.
{"material": "amorphous SiO₂/largely crystalline HfO₂ with an oxide layer of 75% Al and 25% Hg", "family": "dipole layers between amorphous silica and largely crystalline hafnia", "design": {"dopant": "Al", "codopant": "Hg", "share": 25}, "added_cations_1e14_per_cm2": {"Al": 5.44, "Hg": 1.81}, "method": "Learned potentials made this structure. NEP89 quenched the two films, and PET-MAD relaxed them, and then, with every mass set to 25 u, melted the middle of the stack at 5000 K, held it at 3200 K for 4.5 ps, cooled it to 1400 K in 9 ps and then to 100 K, and relaxed it. r²SCAN at 500 eV (PAW, Γ point, dipole correction) then relaxed it for up to 12 steps, towards 0.12 eV/Å. Atoms tagged 0 stayed where the potentials put them, and those tagged 2 moved as one body. The undoped stacks' and crystalline oxides' values were calculated beforehand in the DFT code, with the same PAW files. A threshold shift is the vacuum step of a blank, which is the same stack with a layer of HfO₂, less this stack's.", "check_against_measurements": "This method missed its check: for six elements, differences between mean shifts were 0.32 V off, where 0.25 was allowed and predicting no change gives 0.44. That supports a large change's direction, and not its size. The other quantities are unchecked. Measured with Al alone, in other stacks: +40 mV for each 10¹⁴/cm² (Suarez-Segovia et al., IEEE Electron Device Letters), and +0.12 V for 0.56 nm of its oxide (Zheng et al., IEEE Transactions on Electron Devices, 2022). No measured shift was compared for Hg.", "limits": "There is no silicon channel, gate metal or fixed charge, and the layer was put at the interface by hand. The potentials have no explicit long-range electrostatics. PET-MAD's energies favour large dipoles more than r²SCAN's do, so it probably exaggerates differences between layers. The slab's free faces can set its gap. The melt's height is fixed by an assumed volume for each oxide, which the added thickness mostly repeats.", "note": "This is one small glass. Its step scatters from glass to glass by 0.6 to 1.2 V, depending on the layer, so only the mean of many is a prediction. A state's shares are as the DFT code divides it among the atoms, and another division would give other shares.", "zero_of_the_shifts": "The blank only adds HfO₂ to HfO₂, which should shift nothing, yet its vacuum step lies 0.26 ± 0.05 V from that of the stack with no layer, for an unknown cause. So the zero of these shifts is unsure by about that much, and those from the blank were mostly more negative than the measured ones.", "threshold_shift_of_all_cells_V": {"mean": -0.363, "standard_error": 0.088, "cells": 101, "mean_from_the_stack_with_no_layer": -0.082}, "r2SCAN": {"vacuum_step_hafnia_less_silica_eV": -0.46, "slab_gap_eV": 1.61, "highest_filled_state_shares": {"O": 0.93, "Si": 0.0, "Hf": 0.03, "Hg": 0.0, "Al": 0.04}, "lowest_empty_state_shares": {"O": 0.48, "Si": 0.03, "Hf": 0.02, "Hg": 0.47, "Al": 0.01}, "threshold_shift_V": -1.243, "largest_force_left_eV_per_angstrom": 0.094, "dopants": {"Al": {"effective_coordination_number": 3.98, "oxygen_bond_angstrom": 1.774, "share_of_its_oxygens_on_Si": 0.4, "share_of_its_oxygens_on_Hf": 0.55}, "Hg": {"effective_coordination_number": 2.95, "oxygen_bond_angstrom": 2.184, "share_of_its_oxygens_on_Si": 0.6, "share_of_its_oxygens_on_Hf": 0.6}}, "Si_O_Si_bridges": 42, "oxygens_on_one_Si": 12, "O_O_bonds": 0}, "structure_from_the_learned_potentials": {"cell_angstrom": [10.5, 10.5, 29.0], "elements": "O O O O O Si Si Si Si O Si Si O O O O O O O O Si Si O O Si Si O O O O Si O O Si Si O O Si O O Si Si Si Si O Si O O O O O O Si Si O O O Si O O O O O Si O O O O O Si O O Hf O Hf Hf Hf Hf O O O O O O O O O O O Hf O O O O O O O O O O O O O O Hf Hf Hf O O O O O Hf Hf Hf O O O O O Hf Hf Hf Hf Hf Hf O Hf O Hf Hf O O O O O Hf Hf O O Hf O O O O O O Hg O Al Hg Al Al Al O O O O O Al O Al O", "tags": "0110100111100100111001010110001111000011111110111000011100000000001110012211112111212112212221211212122112122121212112121221222211221111212221121111111111111111111", "positions_angstrom": [[1.5, 6.109, 8.806], [10.484, 1.917, 11.898], [9.714, 7.315, 12.267], [9.453, 1.032, 5.479], [8.441, 7.43, 15.395], [4.208, 8.184, 6.484], [9.647, 2.476, 6.274], [7.426, 6.358, 14.739], [0.31, 8.237, 11.497], [3.72, 9.39, 10.72], [7.958, 4.928, 9.689], [3.072, 6.487, 8.673], [7.533, 4.379, 8.175], [7.409, 4.861, 15.389], [8.498, 3.562, 5.86], [2.8, 2.696, 7.798], [0.132, 9.799, 11.768], [2.168, 3.211, 12.33], [4.283, 7.71, 12.682], [9.347, 2.106, 7.837], [7.524, 4.675, 6.589], [0.778, 2.731, 13.06], [7.769, 8.031, 7.918], [2.374, 1.69, 10.141], [6.704, 9.218, 7.948], [10.488, 6.526, 9.045], [7.306, 8.361, 12.063], [3.265, 4.152, 5.714], [8.193, 6.123, 6.204], [9.105, 8.671, 5.678], [3.172, 2.356, 11.39], [6.176, 2.429, 12.753], [9.199, 0.582, 9.986], [5.089, 1.226, 13.302], [9.963, 10.041, 5.99], [0.976, 9.902, 5.471], [5.645, 8.907, 6.763], [2.952, 1.328, 8.663], [6.021, 0.337, 11.016], [4.457, 3.226, 10.871], [8.115, 7.003, 11.942], [3.363, 7.936, 11.322], [9.674, 0.587, 11.537], [5.792, 3.702, 11.684], [7.847, 5.986, 13.179], [2.338, 2.895, 6.242], [8.397, 0.507, 12.514], [3.598, 6.772, 10.212], [7.682, 6.329, 10.516], [3.351, 7.867, 7.837], [0.69, 3.065, 6.109], [9.98, 10.101, 7.613], [4.397, 5.188, 6.352], [4.98, 10.164, 10.009], [5.83, 9.006, 9.279], [5.33, 4.935, 12.605], [5.934, 4.643, 6.149], [2.359, 10.478, 6.086], [3.961, 5.355, 7.92], [3.424, 9.337, 5.664], [2.252, 0.192, 7.718], [2.692, 1.472, 5.491], [4.458, 0.77, 8.926], [8.807, 7.499, 6.811], [10.143, 7.243, 7.674], [4.354, 6.725, 5.737], [10.475, 7.83, 9.991], [9.594, 5.209, 9.472], [7.116, 3.898, 10.711], [9.003, 0.622, 8.394], [7.481, 0.161, 7.964], [1.832, 7.83, 11.86], [3.88, 5.042, 23.1], [5.03, 3.291, 23.525], [0.17, 1.31, 16.189], [8.898, 1.445, 19.397], [4.411, 9.414, 18.404], [0.515, 8.51, 19.112], [10.28, 3.301, 23.529], [2.255, 5.851, 17.26], [9.248, 7.224, 19.262], [5.011, 0.375, 17.308], [2.588, 3.299, 23.476], [6.787, 6.713, 19.966], [5.35, 5.043, 21.711], [6.468, 3.188, 19.945], [10.31, 4.041, 13.294], [5.349, 8.544, 21.709], [10.276, 10.3, 23.524], [3.894, 2.038, 16.487], [7.835, 10.298, 23.474], [7.877, 8.548, 21.517], [5.351, 1.546, 21.706], [0.027, 1.545, 18.286], [2.585, 10.296, 23.472], [7.212, 5.344, 17.993], [0.94, 1.901, 14.414], [2.629, 1.551, 21.516], [1.239, 10.246, 19.892], [2.627, 8.55, 21.512], [8.949, 3.614, 18.859], [5.027, 10.295, 23.521], [5.025, 6.793, 23.524], [2.126, 1.109, 17.058], [7.599, 8.6, 19.434], [1.215, 10.301, 21.998], [2.298, 7.67, 16.265], [7.878, 5.047, 21.519], [10.276, 6.797, 23.525], [4.932, 5.975, 16.729], [7.833, 6.801, 23.475], [0.348, 8.18, 17.167], [6.469, 3.295, 21.999], [2.097, 1.52, 19.179], [1.219, 3.301, 22.001], [1.501, 3.385, 19.852], [4.276, 5.852, 19.302], [7.88, 1.55, 21.518], [6.003, 8.143, 18.17], [7.837, 3.298, 23.476], [8.404, 5.41, 19.57], [3.878, 8.544, 23.097], [9.128, 8.548, 23.102], [2.504, 5.199, 19.308], [6.465, 6.795, 22.0], [9.131, 5.047, 23.103], [2.584, 6.8, 23.468], [3.883, 1.544, 23.1], [0.777, 7.655, 14.8], [7.584, 3.5, 17.151], [6.466, 10.296, 21.999], [0.1, 8.55, 21.712], [4.676, 1.593, 14.75], [1.318, 6.746, 19.853], [9.054, 2.631, 15.935], [6.509, 10.312, 19.841], [9.132, 1.55, 23.104], [5.534, 1.725, 19.012], [0.101, 1.554, 21.713], [2.629, 5.045, 21.514], [1.214, 6.799, 21.996], [3.746, 8.781, 15.415], [7.548, 1.533, 18.063], [0.099, 5.049, 21.71], [3.894, 0.366, 19.607], [3.007, 3.604, 15.837], [2.639, 8.584, 18.053], [0.458, 5.798, 14.043], [3.23, 6.084, 14.663], [4.952, 8.665, 14.199], [8.162, 3.089, 13.957], [9.878, 8.404, 15.69], [3.544, 5.166, 16.174], [7.022, 10.028, 12.166], [3.71, 2.674, 18.586], [9.879, 10.143, 15.654], [3.811, 1.18, 12.316], [5.716, 2.92, 17.114], [9.201, 9.838, 19.207], [5.656, 6.294, 18.279], [5.936, 7.12, 14.452], [4.606, 6.146, 13.586], [5.748, 10.16, 13.488]]}, "structure_after_r2SCAN": {"cell_angstrom": [10.5, 10.5, 29.0], "elements": "O O O O O Si Si Si Si O Si Si O O O O O O O O Si Si O O Si Si O O O O Si O O Si Si O O Si O O Si Si Si Si O Si O O O O O O Si Si O O O Si O O O O O Si O O O O O Si O O Hf O Hf Hf Hf Hf O O O O O O O O O O O Hf O O O O O O O O O O O O O O Hf Hf Hf O O O O O Hf Hf Hf O O O O O Hf Hf Hf Hf Hf Hf O Hf O Hf Hf O O O O O Hf Hf O O Hf O O O O O O Hg O Al Hg Al Al Al O O O O O Al O Al O", "tags": "0110100111100100111001010110001111000011111110111000011100000000001110012211112111212112212221211212122112122121212112121221222211221111212221121111111111111111111", "positions_angstrom": [[1.5, 6.109, 8.806], [10.437, 1.981, 11.809], [9.683, 7.355, 12.22], [9.453, 1.032, 5.479], [8.391, 7.456, 15.317], [4.208, 8.184, 6.484], [9.647, 2.476, 6.274], [7.385, 6.368, 14.679], [0.3, 8.275, 11.481], [3.701, 9.402, 10.692], [7.95, 4.959, 9.683], [3.072, 6.487, 8.673], [7.533, 4.379, 8.175], [7.379, 4.875, 15.32], [8.498, 3.562, 5.86], [2.8, 2.696, 7.798], [0.13, 9.839, 11.758], [2.134, 3.261, 12.259], [4.274, 7.74, 12.651], [9.347, 2.106, 7.837], [7.524, 4.675, 6.589], [0.732, 2.798, 12.975], [7.769, 8.031, 7.918], [2.357, 1.678, 10.129], [6.704, 9.218, 7.948], [10.493, 6.545, 9.054], [7.29, 8.407, 12.017], [3.265, 4.152, 5.714], [8.193, 6.123, 6.204], [9.105, 8.671, 5.678], [3.15, 2.382, 11.363], [6.164, 2.447, 12.681], [9.165, 0.567, 9.982], [5.075, 1.264, 13.265], [9.963, 10.041, 5.99], [0.976, 9.902, 5.471], [5.645, 8.907, 6.763], [2.952, 1.328, 8.663], [6.0, 0.347, 11.015], [4.435, 3.242, 10.824], [8.086, 7.043, 11.9], [3.348, 7.953, 11.306], [9.657, 0.616, 11.528], [5.76, 3.728, 11.648], [7.801, 6.016, 13.114], [2.338, 2.895, 6.242], [8.386, 0.536, 12.512], [3.595, 6.776, 10.207], [7.656, 6.379, 10.464], [3.351, 7.867, 7.837], [0.69, 3.065, 6.109], [9.98, 10.101, 7.613], [4.397, 5.188, 6.352], [4.976, 10.163, 10.005], [5.833, 9.009, 9.279], [5.284, 4.949, 12.571], [5.934, 4.643, 6.149], [2.359, 10.478, 6.086], [3.961, 5.355, 7.92], [3.424, 9.337, 5.664], [2.252, 0.192, 7.718], [2.692, 1.472, 5.491], [4.458, 0.77, 8.926], [8.807, 7.499, 6.811], [10.143, 7.243, 7.674], [4.354, 6.725, 5.737], [10.492, 7.873, 9.965], [9.587, 5.237, 9.481], [7.098, 3.943, 10.698], [9.003, 0.622, 8.394], [7.481, 0.161, 7.964], [1.818, 7.859, 11.838], [3.676, 5.108, 22.962], [4.826, 3.356, 23.387], [0.1, 1.348, 16.074], [8.85, 1.52, 19.32], [4.322, 9.48, 18.323], [0.364, 8.573, 19.026], [10.076, 3.366, 23.391], [2.124, 5.9, 17.136], [9.095, 7.298, 19.156], [4.895, 0.438, 17.217], [2.384, 3.364, 23.338], [6.613, 6.776, 19.821], [5.146, 5.108, 21.573], [6.277, 3.313, 19.811], [10.27, 4.1, 13.221], [5.145, 8.609, 21.57], [10.072, 10.365, 23.386], [3.789, 2.1, 16.392], [7.631, 10.364, 23.336], [7.673, 8.613, 21.379], [5.147, 1.611, 21.568], [-0.083, 1.625, 18.138], [2.381, 10.361, 23.333], [7.103, 5.404, 17.871], [0.873, 1.933, 14.304], [2.425, 1.616, 21.378], [1.045, 10.335, 19.766], [2.423, 8.615, 21.374], [8.827, 3.679, 18.8], [4.823, 10.36, 23.383], [4.821, 6.858, 23.385], [2.03, 1.134, 16.933], [7.441, 8.658, 19.285], [1.011, 10.366, 21.86], [2.204, 7.738, 16.208], [7.674, 5.112, 21.381], [10.072, 6.862, 23.387], [4.82, 5.926, 16.606], [7.629, 6.866, 23.336], [0.244, 8.229, 17.079], [6.265, 3.36, 21.861], [1.962, 1.582, 19.054], [1.015, 3.366, 21.862], [1.336, 3.445, 19.719], [4.118, 5.961, 19.157], [7.676, 1.615, 21.38], [5.895, 8.177, 17.97], [7.633, 3.364, 23.338], [8.258, 5.482, 19.47], [3.674, 8.609, 22.959], [8.924, 8.613, 22.964], [2.366, 5.259, 19.201], [6.261, 6.86, 21.862], [8.927, 5.112, 22.965], [2.38, 6.865, 23.329], [3.679, 1.61, 22.962], [0.708, 7.711, 14.712], [7.468, 3.541, 17.098], [6.262, 10.361, 21.861], [-0.104, 8.615, 21.574], [4.712, 1.702, 14.7], [1.151, 6.794, 19.719], [8.956, 2.646, 15.878], [6.235, 10.291, 19.696], [8.928, 1.615, 22.965], [5.398, 1.79, 18.93], [-0.103, 1.619, 21.574], [2.425, 5.11, 21.376], [1.01, 6.864, 21.858], [3.69, 8.822, 15.363], [7.429, 1.593, 18.061], [-0.105, 5.114, 21.572], [3.72, 0.444, 19.479], [2.863, 3.631, 15.693], [2.538, 8.646, 17.979], [0.406, 5.827, 14.025], [3.136, 6.122, 14.55], [4.915, 8.685, 14.176], [8.11, 3.034, 13.92], [9.806, 8.455, 15.598], [3.391, 5.192, 16.056], [7.003, 10.062, 12.176], [3.57, 2.752, 18.46], [9.799, 10.187, 15.53], [3.779, 1.216, 12.304], [5.606, 2.968, 17.035], [9.033, 9.914, 19.102], [5.531, 6.338, 18.146], [5.898, 7.14, 14.41], [4.566, 6.164, 13.556], [5.714, 10.192, 13.476]]}, "run_times": ["melt and quench of 2 cells with the learned potential PET-MAD, 64 runs (163 atoms): 2,232 to 5,127 s each on 4 vCPUs (AMD EPYC, Intel Xeon).", "r²SCAN relaxation, 123 runs (163 atoms): 96 to 1,731 s each on 16 vCPUs (AMD EPYC, Intel Xeon).", "HSE06 single point, 3 runs (163 atoms): 412 to 767 s each on 16 vCPUs (AMD EPYC, Intel Xeon)."]}